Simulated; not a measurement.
{"formula": "PbSnTe2", "space_group": "R3m", "property": "point defect", "of": {"defect": "In on Sn's site"}, "method": {"name": "r²SCAN+rVV10 supercell at one k-point, searched from several starting structures in PBEsol, corrected for its size, and set against HSE06's band edges", "program": "VASP 6.6.1, with our DFT code for the band edges and the permittivity, and pydefect 0.10.1 for the correction", "known_error": "Twenty donors' levels were 0.15 eV from measured ones on average, but the seven deeper than 0.1 eV were 0.4 off and the worst 1.4; formation energies were 0.5 eV off for Schottky and Frenkel pairs, nearly all in halides, and a like calculation of neutral oxygen vacancies was 0.8 eV off."}, "notes": ["Charges from +1 to −1 were calculated, in a supercell of 48 atoms whose images lie 12.2 Å apart. There, at one mean-value k-point, away from Γ, VASP relaxed eight defect structures with PBEsol, and then, with r²SCAN+rVV10, the best at each charge that the defect held. A relaxation stops, often at its first step in the second functional, once it is predicted to gain under 4 meV more in the first or 8 meV in the second, and that gain is counted. One that runs out of steps may have up to 50 meV left. The size correction (after Kumagai and Oba) uses a static permittivity of 37 to 45 by axis.", "Only the nearest neighbours are listed, so longer bonds may be left out.", "The remaining notes are on the crystal's structure and ground state.", "Without spin–orbit coupling, the gap in r²SCAN+rVV10 of a compound of Pb, Bi or Po can be far wider than the real one, as it is in PbTe and Bi₂Te₃.", "With spin–orbit coupling a gap in r²SCAN+rVV10 is usually too narrow, so it needn't be nearer the real one than the gap without."], "caution": "Some of these results are doubtful; see the notes after them.", "values": {"host_band_gap_eV": 0.53, "stable_charges": [1, -1], "transition_levels": [{"charges": "+1/-1", "above_valence_band_eV": 0.28, "below_conduction_band_eV": 0.25}], "formation_energy_with_fermi_level_at_valence_band_top_eV": {"+1": -0.07, "-1": 0.48}, "formation_energy_with_fermi_level_in_mid_gap_eV": 0.19, "growth_for_these_energies": {"favours_the_defect": "most", "chemical_potentials_from_elements_at_0_K_eV": {"In": -0.31, "Sn": 0.0}, "in_equilibrium_with": ["the phases into which the crystal would decompose, in its place", "solid SnTe from the Materials Project", "solid InTe (structure by analogy)"]}}, "structure": {"cell": {"a": 4.42, "c": 24.235}, "sites": [["Pb", "3a", 0, 0, 0], ["Sn", "3a", 0, 0, 0.172], ["Te", "3a", 0, 0, 0.5937], ["Te", "3a", 0, 0, 0.7713]], "relaxed_in": "r²SCAN+rVV10", "starting_structure": "a calculated one from the Alexandria database"}, "ground_state": {"method": "r²SCAN+rVV10", "program": "our DFT code", "energy_above_hull_meV_per_atom": 58, "magnetic_order": "none"}, "notes_on_the_results": {"notes": ["Aligned by the mean electrostatic potential, HSE06's valence-band top lies 0.09 eV below r²SCAN+rVV10's, and its conduction-band bottom 0.10 eV above r²SCAN+rVV10's, whose gap is 0.34 eV with the supercell's settings. Spin–orbit coupling is left out, and may narrow that gap by up to about 1 eV. Unless it is said below, a deep level stays put while those edges move, so its depth changes by that edge's shift.", "The level (+1/−1) takes more than one electron at once (negative U), and there the charge 0 lies 0.25 eV higher by a hydrogen-like estimate.", "At a charge of −1, it has 6 Te at 3.13 to 3.29 Å, where Sn had 6 Te at 3.03 to 3.33 Å. At a charge of +1, it has 6 Te at 3.01 to 3.33 Å, where Sn had 6 Te at 3.03 to 3.33 Å.", "These energies put the crystal 58 meV per atom above its competing phases of other formulas, so it is taken as level with them, which narrows the chemical potentials' range or fixes them.", "With the Fermi level less than 0.07 eV above the valence-band top, or less than 0.04 eV below the conduction-band bottom, its energy is below zero, so it would form until it had pushed the Fermi level back. No growth is in equilibrium with so unstable a crystal. Its own atoms' chemical potentials are on average 0.06 eV higher than those that are used, and one element's may be many times that, which would shift the formation energies, but not the levels.", "The remaining notes are on the crystal's structure and ground state.", "Another structure of this formula, one from the Materials Project in space group R-3m, lies 53 meV per atom below the crystal."]}, "run_times": {"this_property": ["Our DFT code, r²SCAN single point, 2 runs (4 atoms): 5 s (75 k-points) and 8 s (338 k-points) on 4 vCPUs (AMD EPYC).", "Our DFT code, r²SCAN single point with band energies, 5 runs (4 atoms, 196 k-points): from 5 s (bands at 4 k-points) to 13 s (bands at 99 k-points) on 4 vCPUs (AMD EPYC), summing to 41 s.", "Our DFT code, HSE06 single point with band energies (4 atoms, 108 k-points, bands at 9 k-points): 86 s on 16 vCPUs (AMD EPYC).", "Our DFT code, r²SCAN DFPT Γ-point phonons, permittivity and Born charges with their ground state (4 atoms, 196 k-points, 784-point k-mesh for the density and further k-points of its own for the field's response): 44 s on 16 vCPUs (AMD EPYC).", "pydefect, finite-size charge corrections, 8 runs: 2 to 3 s each on 4 vCPUs, summing to 22 s.", "Its runs, timed or not, include those on the perfect crystal, and any on an element, but not those behind its hull of competing phases."]}}